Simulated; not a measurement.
{"material": "ZnO with Mg on 16.7% of the cation sites, as a (0001) film at -1% biaxial strain", "series": ["ZnO with 8 Mg on cation sites, in a cell of 48 formula units, as a film: the strain changes", "ZnO with n Mg on cation sites, in a cell of 48 formula units, as a film at -1% strain: the number n changes"], "method": "Plane-wave PAW DFT in our DFT code, with static nuclei, in a neutral periodic cell of 48 formula units, Zn40Mg8O48. Structures were searched with the learned potential PET-MAD, which also proposed the steps, and relaxed on r²SCAN+rVV10's forces at the k-point (¼, ¼, ¼). Values in r²SCAN, PBEsol and LDA are each relaxed again in that functional, on its own lattice, and HSE06's are single points on the r²SCAN+rVV10 structures. Energies, gaps and charges are taken on four k-points that include Γ, after a search for lower electronic states, which also tries spin in the main method, and in the others if the gap is narrow. A gap is between the last filled and the first empty level there, a defect's included. The smooth cutoff is centred at 570 eV, or 510 eV in HSE06. The film is a bulk cell with no surfaces, whose plane is held at this strain from the same composition's stress-free wurtzite phase (positive is tensile). Its height is free. The cations are in one fixed quasi-random arrangement. Coordinations are Hoppe's effective ones, with their weighted bond lengths. The dopants' and vacancies' sites aren't searched again in the reversed state, so it can differ in energy. Uniform reversal is a climbing elastic band on which the columns of atoms along c are held in step. The atoms are otherwise free. A barrier is its top over the starting state. That top wasn't tested for a second unstable direction, so a lower way may lie beside it. The polarisation is half the charge that a reversal moves along c, by Berry phases. Those phases, and the images' and the reversed state's energies, are at (¼, ¼, ¼). The steepest slope is the field along c at which the band's own path would run downhill throughout. Nothing is relaxed in a field, so it only estimates the intrinsic coercive field. Real films switch by nuclei and moving walls, at lower fields. The free path holds no atoms, and its barrier depends on the cell's size. It was searched with PET-MAD, on which its way between the saddles rests. The other methods have only the saddle that is highest in the main one.", "known_errors": ["The checks against measurements give mean differences, for r²SCAN+rVV10 unless another method is named. Our marks were set beforehand. A value's is in brackets, and changes between compositions or stresses have to be within 50% of their size, with 80% going the right way.", "The polarisation, against the remanent one of AlScN, AlBN, AlYN, AlGdN, GaScN and ZnMgO films: 7% off on 15 values (mark 10%); the changes are 37% off; 6 of 6 go the right way. This met our marks.", "The steepest slope of a uniform reversal's energy against its polarisation, in stress-free cells, against alloy films' coercive fields: 4.0 times as large on 9 values (mark 50%). This missed our marks. In clamped AlScN it's 6 times. Films switch by nuclei and moving walls.", "That slope's relative changes, against those of coercive fields: the changes are 39% off; 12 of 14 go the right way. This met our marks.", "Barriers have no measured values. Other dopants weren't checked, nor the effects of vacancies.", "VASP's r²SCAN+rVV10 differs by 1% on 6 barriers (of 228 meV per formula unit on average).", "In undoped crystals, on 24 barriers (of 409 meV per formula unit on average), the differences from the RPA are 3% for r²SCAN+rVV10, 4% for r²SCAN, 8% for PBEsol, 4% for LDA and 2% for HSE06.", "The free path is searched twice, the second time harder, and the lower sound one is kept. ", "Our DFT code warns that the Berry phases' mesh is coarse, but 2×2×4 k-points changed 7 polarisations by 0.2% at most.", "Another quasi-random arrangement of the dopants changed 12 uniform barriers by 4% on average, and 19 meV per formula unit at most."], "starting_state": {"r²SCAN+rVV10": {"a_A": 3.199, "c_A": 5.234, "c_over_a": 1.636, "mean_u": 0.3758, "least_and_most_buckling_of_a_column_A": [0.65, 0.66], "volume_per_cation_site_A3": 23.2, "by_element": {"Zn": {"coordination": 4.0, "bond_A": 1.962, "bader_charge_e": 1.28}, "Mg": {"coordination": 4.0, "bond_A": 1.951, "bader_charge_e": 1.74}, "O": {"coordination": 4.0, "bond_A": 1.96, "bader_charge_e": -1.36}}, "mean_stress_in_the_plane_GPa": -2.2}, "gap_eV": {"r²SCAN+rVV10": 1.61, "HSE06": 2.95}}, "uniform_reversal": {"by the layered hexagonal structure": {"motion": "Each buckled layer flattens, and buckles the other way.", "barrier_meV_per_formula_unit": {"r²SCAN+rVV10": 284.6, "r²SCAN": 280.6, "PBEsol": 273.2, "LDA": 297.3, "HSE06": 315.5}, "polarisation_uC_per_cm2": {"r²SCAN+rVV10": 88.6, "r²SCAN": 88.0, "PBEsol": 88.5, "LDA": 91.2}, "steepest_slope_as_a_field_there_and_back_MV_per_cm": {"r²SCAN+rVV10": [31.7, 31.6], "r²SCAN": [31.7, 31.6], "PBEsol": [30.9, 30.8], "LDA": [33.6, 33.4]}, "reversed_state's_energy_meV_per_formula_unit": {"r²SCAN+rVV10": -0.1, "r²SCAN": -0.1, "PBEsol": -0.1, "LDA": -0.1}, "r²SCAN+rVV10": {"anions'_mean_travel_against_the_cations_A": 1.3, "effective_charge_of_an_anion_over_that_travel_e": -1.97, "images": {"charge_switched_uC_per_cm2": [0.0, 4.2, 13.0, 28.2, 47.4, 67.7, 88.5, 109.7, 130.3, 149.5, 164.5, 173.1, 177.2], "energy_meV_per_formula_unit": [0.0, 8.6, 39.1, 101.4, 187.2, 258.0, 284.9, 257.1, 184.6, 99.0, 37.9, 8.2, -0.1], "largest_force_left_eV_per_A": 0.04}}, "top": {"r²SCAN+rVV10": {"a_A": 3.199, "c_A": 4.868, "c_over_a": 1.521, "mean_u": 0.5, "least_and_most_buckling_of_a_column_A": [0.0, 0.0], "volume_per_cation_site_A3": 21.57, "by_element": {"Zn": {"coordination": 3.1, "bond_A": 1.858, "bader_charge_e": 1.29}, "Mg": {"coordination": 3.9, "bond_A": 1.908, "bader_charge_e": 1.74}, "O": {"coordination": 3.2, "bond_A": 1.865, "bader_charge_e": -1.37}}, "mean_stress_in_the_plane_GPa": -25.0}, "gap_eV": {"r²SCAN+rVV10": 1.86, "HSE06": 3.28}}}}, "lowest_free_path_found": {"search": "PET-MAD relaxed 10 paths, towards 1 reversed state. The one that was kept, by its r²SCAN+rVV10 top, began as the route by the layered hexagonal structure, taken by single columns. It has 22 high summits in PET-MAD, of which r²SCAN+rVV10 refined 1.", "barrier_meV_per_formula_unit": {"r²SCAN+rVV10": 67.7, "r²SCAN": 61.7, "PBEsol": 59.6, "LDA": 67.4, "HSE06": 56.5}, "r²SCAN+rVV10": {"barrier_eV_per_cell": 3.25, "barrier_over_the_lowest_uniform_one": 0.24, "columns_at_the_top": {"under a fifth of the way": 16, "on their way": 1, "over four fifths of the way": 7}}, "top": {"r²SCAN+rVV10": {"a_A": 3.199, "c_A": 5.338, "c_over_a": 1.669, "mean_u": 0.4527, "least_and_most_buckling_of_a_column_A": [-0.72, 0.71], "volume_per_cation_site_A3": 23.66, "by_element": {"Zn": {"coordination": 3.9, "bond_A": 1.954, "bader_charge_e": 1.28}, "Mg": {"coordination": 4.0, "bond_A": 1.943, "bader_charge_e": 1.74}, "O": {"coordination": 3.9, "bond_A": 1.952, "bader_charge_e": -1.36}}, "mean_stress_in_the_plane_GPa": -3.5}, "gap_eV": {"r²SCAN+rVV10": 1.59, "HSE06": 2.94}}}, "changes": {"from": "ZnO with Mg on 16.7% of the cation sites, as a (0001) film at 0% biaxial strain", "the barrier to uniform reversal by the layered hexagonal structure, in meV per formula unit": {"r²SCAN+rVV10": 59.0, "r²SCAN": 55.0, "PBEsol": 51.8, "LDA": 58.2, "HSE06": 54.9, "methods_agree_on_the_sign": "yes"}, "the barrier on the lowest free path found, in meV per formula unit": {"r²SCAN+rVV10": 3.6, "r²SCAN": 3.0, "PBEsol": 2.5, "LDA": 3.0, "HSE06": 2.0, "methods_agree_on_the_sign": "too close to tell"}, "the polarisation that reverses by the layered hexagonal structure, in μC/cm²": {"r²SCAN+rVV10": 4.5, "r²SCAN": 4.4, "PBEsol": 4.3, "LDA": 4.6, "methods_agree_on_the_sign": "yes"}}, "r²SCAN+rVV10_structure_at_the_top_by_the_layered_hexagonal_structure": {"cell_A": [[9.598, 0.0, 0.0], [0.0, 11.083, 0.0], [0.0, 0.0, 9.735]], "fractional_positions": {"Zn": "0.9998 0.0002 0.9671; 0.1659 0.2487 0.9698; 0.9993 0.1672 0.2178; 0.1698 0.4168 0.2257; 0.9994 0.0002 0.4687; 0.1659 0.2491 0.4699; 0.9978 0.1689 0.7175; 0.1710 0.4165 0.7189; 0.0025 0.4991 0.9732; 0.1660 0.7501 0.9714; 0.9992 0.6674 0.2188; 0.1674 0.9162 0.2225; 0.0006 0.4986 0.4689; 0.1630 0.7504 0.4706; 0.9996 0.6663 0.7221; 0.1659 0.9171 0.7170; 0.3337 0.9995 0.9689; 0.4988 0.2510 0.9628; 0.3325 0.1652 0.2216; 0.5007 0.4159 0.2201; 0.4994 0.2513 0.4708; 0.3324 0.1644 0.7169; 0.3359 0.4977 0.9709; 0.4987 0.7500 0.9745; 0.5004 0.9168 0.2177; 0.5007 0.7509 0.4663; 0.5006 0.9169 0.7181; 0.8321 0.2521 0.9689; 0.6659 0.1661 0.2112; 0.6674 0.0006 0.4663; 0.8319 0.2510 0.4620; 0.6662 0.1662 0.7189; 0.8346 0.4184 0.7183; 0.6669 0.5001 0.9735; 0.8327 0.7491 0.9700; 0.8332 0.9175 0.2135; 0.6675 0.4998 0.4652; 0.8324 0.7496 0.4661; 0.6657 0.6678 0.7199; 0.8335 0.9164 0.7204", "Mg": "0.3340 0.9996 0.4686; 0.5019 0.4168 0.7167; 0.3318 0.6655 0.2289; 0.3356 0.4986 0.4767; 0.3319 0.6677 0.7156; 0.6664 0.0002 0.9647; 0.8344 0.4169 0.2176; 0.6654 0.6676 0.2189", "O": "0.0004 0.0009 0.2172; 0.1659 0.2499 0.2086; 0.9993 0.1671 0.4768; 0.1661 0.4151 0.4705; 0.9998 0.0011 0.7186; 0.1675 0.2496 0.7311; 0.9968 0.1673 0.9584; 0.1706 0.4166 0.9741; 0.0038 0.5014 0.2148; 0.1663 0.7491 0.2107; 0.9991 0.6647 0.4831; 0.1647 0.9157 0.4646; 0.0018 0.4974 0.7273; 0.1670 0.7514 0.7312; 0.9984 0.6660 0.9578; 0.1680 0.9182 0.9749; 0.3352 0.9988 0.2479; 0.4988 0.2509 0.2110; 0.3331 0.1688 0.4619; 0.5054 0.4161 0.4986; 0.3325 0.9991 0.6895; 0.4984 0.2475 0.7226; 0.3336 0.1644 0.9765; 0.5003 0.4184 0.9382; 0.3376 0.4986 0.2515; 0.4963 0.7512 0.2175; 0.3318 0.6687 0.4688; 0.5041 0.9168 0.4778; 0.3339 0.5024 0.6960; 0.4998 0.7487 0.7232; 0.3330 0.6629 0.9757; 0.4970 0.9161 0.9580; 0.6654 0.9991 0.1874; 0.8328 0.2482 0.2269; 0.6646 0.1655 0.4618; 0.8338 0.4185 0.4412; 0.6676 0.0005 0.7436; 0.8304 0.2533 0.7039; 0.6668 0.1692 0.9682; 0.8345 0.4171 0.9947; 0.6640 0.4989 0.2121; 0.8346 0.7513 0.2288; 0.6651 0.6655 0.4434; 0.8318 0.9176 0.4684; 0.6711 0.5026 0.7265; 0.8311 0.7497 0.7072; 0.6666 0.6676 0.9953; 0.8347 0.9147 0.9655"}}, "run_times": ["one route's r²SCAN+rVV10 relaxations and elastic bands in our DFT code, with starts and steps from PET-MAD (96 atoms): 2,125 s on 8 vCPUs (Intel Xeon).", "a search for paths with PET-MAD, and its r²SCAN+rVV10 saddles in our DFT code, 2 runs (96 atoms): 2,654 to 6,289 s each on 8 vCPUs (AMD EPYC, Intel Xeon).", "r²SCAN+rVV10 single points in our DFT code, with a search for lower electronic states and Bader charges (96 atoms): 870 s on 8 vCPUs (Intel Xeon).", "the phases, bands and saddle relaxed again in r²SCAN, in our DFT code, with steps from PET-MAD (96 atoms): 742 s on 8 vCPUs (Intel Xeon).", "r²SCAN single points in our DFT code, with a search for lower electronic states (96 atoms): 143 s on 8 vCPUs (Intel Xeon).", "the phases, bands and saddle relaxed again in PBEsol, in our DFT code, with steps from PET-MAD (96 atoms): 490 s on 8 vCPUs (Intel Xeon).", "PBEsol single points in our DFT code, with a search for lower electronic states (96 atoms): 74 s on 8 vCPUs (AMD EPYC).", "the phases, bands and saddle relaxed again in LDA, in our DFT code, with steps from PET-MAD (96 atoms): 1,248 s on 8 vCPUs (Intel Xeon).", "LDA single points in our DFT code, with a search for lower electronic states (96 atoms): 76 s on 8 vCPUs (AMD EPYC).", "HSE06 single points in our DFT code, with a search for lower electronic states (96 atoms): 726 s on 16 vCPUs (AMD EPYC).", "r²SCAN+rVV10 single points in our DFT code, with a search for lower electronic states and Berry phases (96 atoms): 254 s on 8 vCPUs (AMD EPYC).", "r²SCAN single points in our DFT code, with a search for lower electronic states and Berry phases (96 atoms): 305 s on 8 vCPUs (Intel Xeon).", "PBEsol single points in our DFT code, with a search for lower electronic states and Berry phases (96 atoms): 172 s on 8 vCPUs (Intel Xeon).", "LDA single points in our DFT code, with a search for lower electronic states and Berry phases (96 atoms): 159 s on 8 vCPUs (Intel Xeon)."]}